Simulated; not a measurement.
{"formula": "TlBSe3", "space_group": "Cc", "property": "second-order optical susceptibility", "method": {"name": "r²SCAN perturbation theory to third order, for the electrons at low frequency with the ions held", "program": "The DFT code, with our own scripts for the figures over directions", "known_error": "In our tests on CdTe, ZnGeP₂, GaAs and ZnO, whose gaps in r²SCAN are under 1.5 eV, the largest entries were 1.2, 1.2, 1.35 and 3.2 times those measured with infrared light (ZnO's by Zu et al., arXiv:2304.14532), and a smaller entry was far rougher."}, "notes": ["The response has local fields but no excitons, and keeps r²SCAN's own gap, which is about 1.2 eV on its k-mesh, though a mesh can miss the band edges.", "d is half of χ⁽²⁾, in Voigt's notation with x along a, y along b and z normal to both. Symmetry, and Kleinman's at low frequency, gives the entries that aren't listed, and all change sign in the inverted crystal.", "A powder's d is Kurtz and Perry's root mean square over orientations, which ignores phase matching. The largest d is a size, without its sign.", "The tests that give the known error had no compound of Tl.", "The values leave out spin–orbit coupling."], "caution": "The crystal's structure or ground state is in some doubt; see the notes after the results.", "values": {"powder_d_pm_per_V": 30.3, "largest_d_with_pump_and_harmonic_polarised_alike_pm_per_V": 59.7, "light_polarised_for_that_d": "at θ = 4° from z and φ = 0° from x", "d_pm_per_V": {"d33": 58.8, "d31": -26.2, "d11": 21.1, "d12": 9.45, "d13": 8.5, "d32": -3.16}, "refractive_indices_for_light_polarised": {"at θ = 75° from z and φ = 0° from x": 2.547, "along b": 2.612, "at θ = 15° from z and φ = 180° from x": 2.878}, "miller_ratio_pm_per_V": 0.127}, "structure": {"cell": {"a": 7.366, "b": 12.324, "c": 6.207, "beta": 116.77}, "sites": [["Tl", "4a", 0, 0.169, 0], ["B", "4a", 0.0341, 0.4774, 0.5981], ["Se", "4a", 0.208, 0.4481, 0.9583], ["Se", "4a", 0.2748, 0.066, 0.5415], ["Se", "4a", 0.4214, 0.1643, 0.9096]], "relaxed_in": "r²SCAN", "starting_structure": "a measured one from the Crystallography Open Database"}, "ground_state": {"method": "r²SCAN", "program": "dft", "energy_above_hull_meV_per_atom": 5, "magnetic_order": "none"}, "notes_on_the_results": {"notes": ["Miller's ratio is the powder's d over the cube of the mean linear susceptibility. The run bounds its own numerical error at 0.09 pm/V in an entry of d.", "The remaining notes are on the crystal's structure and ground state.", "An estimate puts this formula's other structure higher. It rests on a stored DFT result in the DFT code's r²SCAN+rVV10, shifted by a fit to the scale of the DFT code's r²SCAN. Only the shift depends on a structure that a learned potential relaxed.", "Without spin–orbit coupling, a narrow gap in r²SCAN of a compound of Sb, Te, Hg or Tl can be too wide as well as too narrow."]}, "run_times": {"this_property": ["r²SCAN DFPT Raman tensors and χ⁽²⁾ with their ground state (10 atoms, 4×4×4 k-mesh, 150-point k-mesh for the density and further k-points of its own for the field's response): 6.0 min on 16 vCPUs (Intel Xeon)."]}}